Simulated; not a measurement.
{"formula": "Li4Ga3Si3O12Br", "space_group": "P-43n", "property": "relaxed structure and formation energy", "method": {"name": "r²SCAN", "program": "dft", "known_error": "On oxides and halides in our tests, it missed measured formation enthalpies by 0.07 eV per atom and volumes by 1% on average. Its competing phases and elements may have used one too. Put on one zero, their energies agreed within 0.13 meV per atom in nine of ten, but about one magnetic run in fifty ended in another state."}, "notes": ["A learned potential took the relaxation's first steps, and DFT finished it. No distortion of lower symmetry was looked for, except any that an order of spins or orbitals brings, so the crystal may be unstable against one.", "The hull is built from a list of measured and predicted phases of these elements, in the same method. Most of those were relaxed by a learned potential and then loosely by DFT, which in a few left the potential's cell as it was.", "Our list of phases has no other structure of this formula, so none was compared.", "The gap in r²SCAN is typically 20 to 30% too narrow, by our tests."], "structure": {"cell": {"a": 8.551}, "sites": [["Li", "8e", 0.1785, 0.1785, 0.1785], ["Ga", "6c", 0.25, 0.5, 0], ["Si", "6d", 0.25, 0, 0.5], ["O", "24i", 0.0967, 0.3725, 0.6464], ["Br", "2a", 0, 0, 0]], "relaxed_in": "r²SCAN", "before_relaxation": {"source": "a calculated one from the Materials Project", "space_group": "P-43n", "cell": {"a": 8.554}, "sites": [["Li", "8e", 0.1787, 0.1787, 0.1787], ["Ga", "6c", 0.25, 0.5, 0], ["Si", "6d", 0.25, 0, 0.5], ["O", "24i", 0.0974, 0.3729, 0.6464], ["Br", "2a", 0, 0, 0]]}}, "values": {"formation_energy_eV_per_atom": -2.525, "energy_above_hull_meV_per_atom": 0, "cohesive_energy_eV_per_atom": 5.32, "band_gap_eV": 4.76, "gap_is_direct": true, "least_direct_gap_eV": 4.76, "density_g_per_cm3": 3.15, "volume_Å3_per_atom": 13.59, "magnetic_order": "none", "dimensions_of_bonding": 3, "is_polar": false, "nearest_neighbours_Å": {"Si–O": 1.63, "Ga–O": 1.83, "Li–O": 1.99, "Li–Br": 2.64}, "neighbours": {"Li": "3 O at 1.99 Å and 1 Br at 2.64 Å [LiO₃Br tetrahedron]", "Ga": "4 O at 1.83 Å [GaO₄ tetrahedron]", "Si": "4 O at 1.63 Å [SiO₄ tetrahedron, angles 107 to 114°]", "O": "1 Si at 1.63 Å, 1 Ga at 1.83 Å and 1 Li at 1.99 Å", "Br": "4 Li at 2.64 Å"}, "shortest_distances_of_other_pairs_Å": {"Ga–Si": 3.02, "Li–Ga": 3.2, "Li–Si": 3.2}, "lowest_mixture_of_other_formulas": [{"formula": "LiGaSiO4", "space_group": "R3", "share_of_atoms": 0.913, "formation_energy_eV_per_atom": -2.597, "structure_is_from": "the Materials Project"}, {"formula": "LiBr", "space_group": "P6_3mc", "share_of_atoms": 0.087, "formation_energy_eV_per_atom": -1.743, "structure_is_from": "the Materials Project"}], "energy_above_that_mixture_meV_per_atom": -3}, "notes_on_the_results": {"notes": ["Through its 3 O and 1 Br, Li shares corners with 3 Li (Li–Br–Li 109°), 3 Ga and 3 Si. Through its 4 O, Ga shares corners with 4 Li and 4 Si. Through its 4 O, Si shares corners with 4 Li and 4 Ga.", "The formation energy is relative to bcc Li, α-Ga, diamond Si, O₂ molecules and solid Br₂.", "The LiBr in the mixture lies 7 meV per atom below its usual form, which is in space group Fm-3m (COD 9008664).", "The relaxed crystal is itself among the listed phases, one from the Materials Project, and the Materials Project or the COD lists a sample in its space group.", "No moments survive from a start with parallel spins.", "The band gap is direct, at Γ. The valence bands are as high at M, to within 0.01 eV."]}, "run_times": {"relaxation_and_ground_state": ["The learned potential PET-MAD, first guess at the structure, which DFT may not use (46 atoms): 9 s on 4 vCPUs (AMD EPYC).", "r²SCAN single point (46 atoms, 3×3×3 k-mesh, spin-polarised): 21 s on 16 vCPUs (AMD EPYC).", "r²SCAN single point (46 atoms, 54 k-points): 51 s on 4 vCPUs (AMD EPYC).", "r²SCAN relaxation (46 atoms, 3×3×3 k-mesh, 4 steps): 19 s on 16 vCPUs (AMD EPYC).", "r²SCAN single point with band energies, 2 runs (46 atoms, 3×3×3 k-mesh): 26 s (bands at 27 k-points) and 29 s (bands at 20 k-points) on 16 vCPUs (AMD EPYC).", "Together these used 29 vCPU-minutes."]}}